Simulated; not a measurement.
{"formula": "CsRb3Th2Te6", "space_group": "C2/m", "property": "Bader charges", "method": {"name": "r²SCAN+rVV10, with Bader's analysis of the density", "program": "our DFT code", "known_error": "In our tests on over 100 crystals, our DFT code's and VASP's mean charges of an element differed by 0.01 e in the median, and by about 0.3 e at most, in perchlorates, where our DFT code's match a calculation with all the electrons."}, "notes": ["A Bader charge is not an oxidation state: in a salt it's usually smaller, and in an alloy it also counts how the atoms share the space.", "Our own script averages the atoms' charges, and gives any maximum of the density on a bond between two like atoms of a non-metal or metalloid to those atoms.", "The values leave out spin–orbit coupling.", "The remaining notes are on the crystal's structure and ground state.", "The gap in r²SCAN+rVV10 is typically 20 to 30% too narrow, by our tests.", "With spin–orbit coupling a gap in r²SCAN+rVV10 is usually too narrow, so it needn't be nearer the real one than the gap without."], "values": {"mean_charges_e": {"Cs": 0.72, "Rb": 0.79, "Th": 2.06, "Te": -1.2}, "mean_basin_volumes_Å3": {"Cs": 38.7, "Rb": 31.5, "Th": 24.9, "Te": 54.5}}, "structure": {"cell": {"a": 21.647, "b": 4.71, "c": 10.373, "beta": 104.12}, "sites": [["Cs", "2a", 0, 0, 0], ["Rb", "2c", 0, 0, 0.5], ["Rb", "4i", 0.3477, 0, 0.1652], ["Th", "4i", 0.3318, 0, 0.6627], ["Te", "4i", 0.1791, 0, 0.14], ["Te", "4i", 0.1776, 0, 0.5557], ["Te", "4i", 0.4731, 0, 0.725]], "relaxed_in": "r²SCAN+rVV10", "starting_structure": "a calculated one from the Alexandria database"}, "ground_state": {"method": "r²SCAN+rVV10", "program": "our DFT code", "energy_above_hull_meV_per_atom": 43, "magnetic_order": "none"}, "run_times": {"this_property": ["Our DFT code, r²SCAN+rVV10 single point with Bader charges (12 atoms, 96 k-points): 11 s on 16 vCPUs (AMD EPYC)."]}}